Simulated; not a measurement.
{"formula": "Ca2CuAuSb2", "space_group": "Pm", "property": "relaxed structure and formation energy", "method": {"name": "r²SCAN", "program": "dft", "known_error": "On compounds other than oxides and halides in our tests, it missed measured formation enthalpies by 0.06 eV per atom and volumes by 1.6% on average. Its competing phases and elements may have used any of our builds. Put on one zero, their energies agreed within 0.13 meV per atom in nine of ten, but about one magnetic run in fifty ended in another state."}, "notes": ["A learned potential took the relaxation's first steps, and DFT finished it. No distortion of lower symmetry was looked for, except any that an order of spins or orbitals brings, so the crystal may be unstable against one.", "The values with spin–orbit coupling rest on a further run, with no atom moved. All the others leave it out.", "The hull is built from a list of measured and predicted phases of these elements, in the same method. Most of those were relaxed by a learned potential and then loosely by DFT, which in a few left the potential's cell as it was.", "In our tests the cohesive energies of 22 transition metals missed by 0.4 eV per atom on average, and a compound carries its elements' errors in proportion.", "A label such as Ca1 counts that element's sites, in the structure's order.", "The formation energy is relative to fcc Ca, fcc Cu, fcc Au and rhombohedral Sb.", "Our list of phases has no other structure of this formula, so none was compared."], "caution": "Some of these results are doubtful; see the notes after them.", "structure": {"cell": {"a": 8.144, "b": 4.694, "c": 15.562, "beta": 99.89}, "sites": [["Ca", "1a", 0, 0, 0], ["Ca", "1a", 0.245, 0, 0.7521], ["Ca", "1a", 0.4927, 0, 0.5029], ["Ca", "1a", 0.7458, 0, 0.2437], ["Ca", "1b", 0.0008, 0.5, 0.5027], ["Ca", "1b", 0.2443, 0.5, 0.2445], ["Ca", "1b", 0.4981, 0.5, 0.0019], ["Ca", "1b", 0.7536, 0.5, 0.7529], ["Cu", "1a", 0.1826, 0, 0.5651], ["Cu", "1a", 0.6865, 0, 0.0574], ["Cu", "1a", 0.9353, 0, 0.8144], ["Cu", "1b", 0.1828, 0.5, 0.058], ["Au", "1a", 0.4353, 0, 0.3135], ["Au", "1b", 0.4375, 0.5, 0.8137], ["Au", "1b", 0.6852, 0.5, 0.5638], ["Au", "1b", 0.9342, 0.5, 0.3133], ["Sb", "1a", 0.1228, 0, 0.3796], ["Sb", "1a", 0.3701, 0, 0.1185], ["Sb", "1a", 0.6335, 0, 0.8783], ["Sb", "1a", 0.8823, 0, 0.6305], ["Sb", "1b", 0.1163, 0.5, 0.8775], ["Sb", "1b", 0.3631, 0.5, 0.6241], ["Sb", "1b", 0.6218, 0.5, 0.3745], ["Sb", "1b", 0.8714, 0.5, 0.1186]], "relaxed_in": "r²SCAN", "before_relaxation": {"source": "a calculated one from the Open Quantum Materials Database", "space_group": "Pm", "cell": {"a": 8.202, "b": 4.727, "c": 15.663, "beta": 99.86}, "sites": [["Ca", "1a", 0, 0, 0], ["Ca", "1a", 0.245, 0, 0.7515], ["Ca", "1a", 0.494, 0, 0.5027], ["Ca", "1a", 0.7472, 0, 0.2439], ["Ca", "1b", 0.0025, 0.5, 0.5028], ["Ca", "1b", 0.2454, 0.5, 0.2445], ["Ca", "1b", 0.4985, 0.5, 0.002], ["Ca", "1b", 0.7543, 0.5, 0.7532], ["Cu", "1a", 0.1841, 0, 0.5645], ["Cu", "1a", 0.6864, 0, 0.0578], ["Cu", "1a", 0.936, 0, 0.8143], ["Cu", "1b", 0.1831, 0.5, 0.0582], ["Au", "1a", 0.4362, 0, 0.3131], ["Au", "1b", 0.4373, 0.5, 0.8135], ["Au", "1b", 0.6866, 0.5, 0.5639], ["Au", "1b", 0.9355, 0.5, 0.3132], ["Sb", "1a", 0.1242, 0, 0.3795], ["Sb", "1a", 0.3708, 0, 0.1186], ["Sb", "1a", 0.6336, 0, 0.8783], ["Sb", "1a", 0.883, 0, 0.6302], ["Sb", "1b", 0.1167, 0.5, 0.8773], ["Sb", "1b", 0.3643, 0.5, 0.6239], ["Sb", "1b", 0.6229, 0.5, 0.3745], ["Sb", "1b", 0.8719, 0.5, 0.1188]]}}, "values": {"formation_energy_eV_per_atom": -0.809, "energy_above_hull_meV_per_atom": 49, "cohesive_energy_eV_per_atom": 3.57, "band_gap_eV": 0.0, "states_at_fermi_level_per_eV_per_atom": 0.02, "unenhanced_sommerfeld_coefficient_mJ_per_K2_per_mol_of_atoms": 0.05, "density_g_per_cm3": 6.62, "volume_Å3_per_atom": 24.42, "magnetic_order": "none", "formation_energy_with_spin_orbit_eV_per_atom": -0.812, "band_gap_with_spin_orbit_eV": 0.0, "states_at_fermi_level_with_spin_orbit_per_eV_per_atom": 0.03, "dimensions_of_bonding": 3, "is_polar": true, "nearest_neighbours_Å": {"Cu–Sb": 2.75, "Ca–Cu": 2.84, "Au–Sb": 2.87}, "neighbours": {"Ca1": "4 Cu (2 at 2.84 and 2 at 2.85 Å) and 6 Sb (2 at 3.25 and 4 at 3.27 Å)", "Ca2, Ca5 and Ca8": "2 Cu at 2.85 to 2.87 Å, 2 Au at 2.89 to 2.90 Å and 6 Sb at 3.22 to 3.46 Å", "Ca3, Ca4 and Ca6": "1 Cu at 2.86 Å, 3 Au at 2.89 to 2.92 Å and 6 Sb at 3.28 to 3.44 Å", "Ca7": "3 Cu (1 at 2.85 and 2 at 2.86 Å), 1 Au at 2.89 Å and 6 Sb at 3.25 to 3.37 Å", "Cu1, Cu2, Cu3 and Cu4": "4 Sb at 2.75 to 2.89 Å and 4 Ca at 2.84 to 2.87 Å", "Au1, Au2, Au3 and Au4": "4 Sb at 2.87 to 2.99 Å and 4 Ca at 2.89 to 2.92 Å", "Sb1": "1 Cu at 2.84 Å, 3 Au at 2.90 Å and 6 Ca at 3.28 to 3.42 Å", "Sb2 and Sb8": "3 Cu at 2.85 to 2.89 Å, 1 Au at 2.99 Å and 6 Ca at 3.25 to 3.33 Å", "Sb3, Sb4 and Sb6": "2 Cu at 2.75 to 2.84 Å, 2 Au at 2.91 to 2.93 Å and 6 Ca at 3.22 to 3.46 Å", "Sb5": "3 Cu (1 at 2.77 and 2 at 2.85 Å), 1 Au at 2.95 Å and 6 Ca at 3.24 to 3.37 Å", "Sb7": "4 Au (3 at 2.87 and 1 at 2.90 Å) and 6 Ca (4 at 3.37 and 2 at 3.38 Å)"}, "lowest_mixture_of_other_formulas": [{"formula": "CaAuSb", "space_group": "P6_3mc", "share_of_atoms": 0.5, "formation_energy_eV_per_atom": -0.924, "structure_is_from": "OQMD"}, {"formula": "CaCuSb", "space_group": "P6_3/mmc", "share_of_atoms": 0.5, "formation_energy_eV_per_atom": -0.791, "structure_is_by_analogy": true}], "energy_above_that_mixture_meV_per_atom": 49}, "notes_on_the_results": {"notes": ["The states at the Fermi level are averaged over about 0.1 eV. Its bands overlap so little that this average may be what gives it most of them, so they and the Sommerfeld coefficient are only rough.", "No lower state came from starting with parallel spins.", "It has no gap, as the valence and conduction bands overlap, by at least 0.14 eV.", "With spin–orbit coupling it has no gap, as the valence and conduction bands overlap by at least 0.24 eV. Without it there is none, as they overlap by at least 0.14 eV. The two overlaps come from different k-points, so a change in them needn't all be the coupling's.", "Its bands, in r²SCAN, touch or overlap only slightly, and that functional can close a real gap."]}, "run_times": {"relaxation_and_ground_state": ["The learned potential PET-MAD, first guess at the structure, which DFT may not use (24 atoms): 9 s on 4 vCPUs (AMD EPYC).", "r²SCAN single point, 5 runs (24 atoms): from 19 s (70 k-points, light settings) to 73 s (70 k-points, spin-polarised, light settings) on 16 vCPUs (Intel Xeon), summing to 3.9 min.", "r²SCAN relaxation (24 atoms, 70 k-points, 4 steps): 90 s on 16 vCPUs (Intel Xeon).", "r²SCAN single point with band energies, 2 runs (24 atoms, 84 k-points): 67 s (bands at 21 k-points) and 2.7 min (bands at 128 k-points) on 16 vCPUs (Intel Xeon).", "r²SCAN single point with density of states (24 atoms, 36 k-points, 288-point k-mesh for the density of states): 83 s on 16 vCPUs (Intel Xeon).", "r²SCAN+SOC single point with density of states (24 atoms, 36 k-points, 288-point k-mesh for the density of states): 4.8 min on 16 vCPUs (Intel Xeon).", "r²SCAN+SOC single point with band energies (24 atoms, 36 k-points, bands at 12 k-points): 1.7 min on 16 vCPUs (Intel Xeon).", "Together these used 4.6 vCPU-hours."]}}